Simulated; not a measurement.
{"formula": "Ga3AlN4", "space_group": "P-43m", "property": "point defect", "of": {"defect": "Al on Ga's site"}, "method": {"name": "r²SCAN supercell at one k-point, searched from several starting structures in PBEsol, corrected for its size, and set against HSE06's band edges", "program": "VASP 6.6.1, with our DFT code for the band edges and the permittivity, and pydefect 0.10.1 for the correction", "known_error": "This sort of defect wasn't checked systematically, but donors' levels deeper than 0.1 eV were 0.4 eV from measured ones on average, and anion vacancies' 0.6 eV; formation energies were 0.5 eV off for Schottky and Frenkel pairs, nearly all in halides, and a like calculation of neutral oxygen vacancies was 0.8 eV off."}, "notes": ["An electron that might trap itself beside it wasn't sought. Only the nearest neighbours are listed, so longer bonds may be left out. HSE06 often makes so wide a gap too narrow, by a few tenths of an eV or, in the widest, by over 2 eV, so levels may lie further from one edge or both than is given, and one just inside the true gap may be missed. The edges' error also passes into the formation energies of charged states, and of those with a shallow or localised carrier.", "The remaining notes are on the crystal's structure and ground state.", "The gap in r²SCAN is typically 20 to 30% too narrow, by our tests."], "caution": "Some of these results are doubtful; see the notes after them.", "structure": {"cell": {"a": 4.466}, "sites": [["Ga", "3c", 0, 0.5, 0.5], ["Al", "1a", 0, 0, 0], ["N", "4e", 0.2447, 0.2447, 0.2447]], "relaxed_in": "r²SCAN", "starting_structure": "a calculated one from the Open Quantum Materials Database"}, "values": {"host_band_gap_eV": 3.63, "stable_charges": [0], "transition_levels": [], "formation_energy_with_fermi_level_at_valence_band_top_eV": {"0": -0.03}, "formation_energy_with_fermi_level_in_mid_gap_eV": -0.03, "growth_for_these_energies": {"favours_the_defect": "most", "chemical_potentials_from_elements_at_0_K_eV": {"Al": -1.96, "Ga": 0.0}, "in_equilibrium_with": ["the phases into which the crystal would decompose, in its place", "solid AlN from the Materials Project"]}}, "ground_state": {"method": "r²SCAN", "program": "our DFT code", "energy_above_hull_meV_per_atom": 12, "magnetic_order": "none"}, "notes_on_the_results": {"notes": ["Charges from +2 to −2 were calculated, in a supercell of 72 atoms whose images lie 10.0 Å apart. There, at one mean-value k-point, away from Γ, VASP relaxed 13 defect structures with PBEsol, and then, with r²SCAN, the best at each charge that the defect held. A relaxation stops, often at its first step in the second functional, once it is predicted to gain under 4 meV more in the first or 8 meV in the second, and that gain is counted. One that runs out of steps may have up to 50 meV left. The size correction (after Kumagai and Oba) uses a static permittivity of 9.4.", "Aligned by the mean electrostatic potential, HSE06's valence-band top lies 0.59 eV below r²SCAN's, and its conduction-band bottom 0.24 eV above r²SCAN's, whose gap is 2.80 eV with the supercell's settings. Unless it is said below, a deep level stays put while those edges move, so its depth changes by that edge's shift.", "The defect is neutral at every Fermi level, with no level in the gap.", "At a charge of 0, it has 4 N at 1.88 Å, where Ga had 4 N at 1.95 Å.", "These energies put the crystal 12 meV per atom above its competing phases of other formulas, which is within the functional's error, so it is taken as level with them, which narrows the chemical potentials' range or fixes them.", "With the Fermi level at the valence-band top, the formation energy is 2.00 eV at a charge of +2. By these runs that charge is never stable, and in a larger cell the defect may not keep it.", "N₂ is taken as no richer than at 1000 K and 1 bar, and all else is at 0 K. When neutral it costs about nothing, so it mixes freely with the host.", "The remaining notes are on the crystal's structure and ground state.", "Another structure of this formula, one from the Materials Project in space group Pm, lies 8 meV per atom below the crystal."]}, "run_times": {"this_property": ["Our DFT code, r²SCAN single point (8 atoms, 5×5×5 k-mesh): 5 s on 4 vCPUs (AMD EPYC).", "Our DFT code, HSE06 single point (8 atoms, 5×5×5 k-mesh): 6 s on 16 vCPUs (AMD EPYC).", "Our DFT code, r²SCAN single point with band energies (8 atoms, 256 k-points, bands at 4 k-points): 6 s on 4 vCPUs (AMD EPYC).", "Our DFT code, r²SCAN DFPT Γ-point phonons, permittivity and Born charges with their ground state (8 atoms, 256 k-points, further k-points of its own for the field's response): 11 s on 16 vCPUs (AMD EPYC).", "pydefect, finite-size charge corrections, 14 runs: 2 s each on 4 vCPUs (AMD EPYC), summing to 28 s.", "Its runs, timed or not, include those on the perfect crystal, and any on an element, but not those behind its hull of competing phases."]}}